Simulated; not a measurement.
{"formula": "CaHfGe2O7", "space_group": "C2", "property": "effective masses", "method": {"name": "r²SCAN without spin–orbit coupling or phonons, as the bare bands' conductivity masses, averaged over each edge's carriers at 300 K", "program": "The DFT code and BoltzTraP2 26.3.1", "known_error": "We have no test on bands as narrow as its holes', whose masses depend strongly on the functional, and whose real carriers often hop as small polarons, while in our tests the electrons' masses of 12 semiconductors were 8% off HSE06's."}, "notes": ["A carrier's mass is the harmonic mean over directions.", "The distance to the next band is the least at one k-point, among the states within 0.1 eV of the edge.", "The remaining notes are on the crystal's structure and ground state.", "The gap in r²SCAN is typically 20 to 30% too narrow, by our tests."], "structure": {"cell": {"a": 6.995, "b": 8.765, "c": 4.871, "beta": 101.55}, "sites": [["Ca", "2a", 0, 0, 0], ["Hf", "2a", 0, 0.6055, 0], ["Ge", "4c", 0.2196, 0.2814, 0.42], ["O", "2b", 0, 0.2098, 0.5], ["O", "4c", 0.1109, 0.7907, 0.2673], ["O", "4c", 0.1874, 0.4514, 0.2303], ["O", "4c", 0.2299, 0.6336, 0.7959]], "relaxed_in": "r²SCAN", "starting_structure": "a calculated one from the Open Quantum Materials Database"}, "values": {"electron_mass_mₑ": 0.47, "electron_masses_by_direction_mₑ": {"at 22° from c": 0.42, "at 5° from [101]": 0.48, "along b": 0.52}, "electron_density_of_states_mass_mₑ": 0.46, "effective_density_of_conduction_states_at_300_K_per_cm3": 7.9e+18, "conduction_bottom_at": "Γ", "distance_to_the_next_conduction_band_eV": 1.41, "hole_mass_mₑ": 3.1, "hole_masses_by_direction_mₑ": {"at 2° from [10−1]": 1.4, "at 18° from [101]": 6.7, "along b": 8.9}, "hole_density_of_states_mass_mₑ": 4.3, "effective_density_of_valence_states_at_300_K_per_cm3": 2.2e+20, "valence_top_at": "Γ", "distance_to_the_next_valence_band_eV": 0.16}, "ground_state": {"method": "r²SCAN", "program": "dft", "energy_above_hull_meV_per_atom": 0, "magnetic_order": "none"}, "run_times": {"this_property": ["r²SCAN single point with band energies (11 atoms, 75 k-points, bands at 113 k-points): 26 s on 4 vCPUs (AMD EPYC).", "r²SCAN single point with band energies, 4 runs (11 atoms, 75 k-points): from 11 s (bands at 158 k-points) to 22 s (bands at 290 k-points) on 16 vCPUs (AMD EPYC), summing to 65 s.", "BoltzTraP2, band interpolation and Boltzmann transport (11 atoms, 5 bands, 537 irreducible k-points): 13 s on 4 vCPUs (Intel Xeon).", "Together these used 20 vCPU-minutes."]}}